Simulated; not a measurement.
{"film": "amorphous Y₂O₃", "guest": "Al", "method": "Plane-wave PAW DFT in our DFT code, at Γ, in fixed periodic cells with one added atom of the guest. Many starts were proposed by a learned potential, and r²SCAN found every structure here, with a cutoff of 330 eV, coarse grids and a held total spin. Energies are single points at those structures, with a free spin and the program's search for lower electronic states, in r²SCAN, r²SCAN+rVV10 and PBEsol at 570 eV, and in HSE06 and DD-PBE0 at 510 eV. (The cutoffs are smooth, and the program's warnings quote their upper ends, 10% higher.) Another method may prefer another site, spin or path than r²SCAN's. DD-PBE0 is PBE0 with 1/ε∞ of exact exchange, here 0.26. A full shell with a wide gap was tested for a magnetic state only in r²SCAN. There is no spin–orbit coupling, and no thermal or zero-point term. A cell's highest filled and lowest empty Kohn–Sham levels are given where they lie at the guest, shifted for its images, which can put them outside the gap.", "cells": "The film is modelled by 6 periodic cells, with no surface, which were chosen from 12 for a low energy and a wide gap. First the learned potential PET-MAD-S 1.6 quenched them from the melt at a median rate of about 600 K/ps, with springs to keep hot anions from pairing. r²SCAN, in an earlier build of our DFT code, then aged each by keeping whichever of over 100 local disturbances lowered it, and r²SCAN+rVV10 relaxed it to zero stress. This record uses 1 of them. Cell 1 is left out, as its film partly crystallised during the searches.", "check_against_measurements": "We found no measured energy of solution or charge level to check these against. Ten ions' bonds in silica, two silicate glasses and As₂Se₃ were a mean of 3.7% from those in X-ray absorption, and mostly too long, which missed our mark of 3%. The measured ions have compensating charges nearby, which these lack, and six are in a glass of another composition.", "known_errors": "Cells scatter by a median 0.14 eV, and in 10 trials another seed's first search moved the stablest energy by a mean of 0.15 eV (each about 6% of a typical one), and at worst by 0.65 eV. In cells four times as large, 9 energies at charge +1 moved by a mean of 0.02 eV (about 1%), 16 at +2 by 0.10 eV (2%), and 10 at higher charges by 0.25 eV (5%), and at worst by 0.53 eV. About a tenth of charged sites have a potential that is centred away from the guest, and can be further off. VASP's r²SCAN, at the same structures, differed from 21 energies of solution by a mean of 0.04 eV (1.5%). A search twice as hard found a site over 0.1 eV lower for 16 of 81 charges, and ended that much higher for 3. Real films have rarer and deeper sites, and other defects, than a few small cells do, and their density may differ.", "film_alone": {"atoms_in_a_cell": {"O": 63, "Y": 42}, "density_g_per_cm3": 5.19, "r²SCAN_permittivity_at_Γ_as_a_median_of_three_cells": {"static": 17.87, "optical": 3.85}, "gap_at_Γ_eV": {"r²SCAN": 4.22, "r²SCAN+rVV10": 4.15, "PBEsol": 3.64, "HSE06": 5.21, "DD-PBE0": 6.03}}, "definitions": "An energy of solution is that of moving one atom from its own crystal (fcc Al, relaxed in each semilocal method on a dense mesh), or from the vacuum, to the lowest site found in a cell. Any electrons go to or from the middle of that method's gap. A real contact sets another Fermi level, and each eV higher adds the charge × 1 eV, so a negative energy needn't mean that the metal dissolves. A charge is the whole cell's, and needn't be the guest's oxidation state. Its images are corrected by Kumagai and Oba's scheme. Charges from 0 to +3 were tried. A learned potential relaxed over 100 starts in a cell, in its voids and its bonds, and at each charge r²SCAN relaxed the lowest few and some others. In cell 1 r²SCAN also started from low sites found there for Co, Ni and Rh. In cell 2 r²SCAN also started from low sites found there for Rh, Ni and Co. The guest replaces no atom, so a slow reaction with the film could end lower. A charge has values only if r²SCAN leaves no loose electron, hole or spin in the film in at least half of the cells, though the film's own bonds may take up or give a pair of electrons. A level under 0 or over the gap lies in a band. Two of the film's atoms count as bonded up to 0.33 Å over their covalent radii's sum, unless both are Si, Ge, B or P and they share two or more N, O or C neighbours. A bond is listed as broken or made only if their distance also changes by over 0.5 Å, and a metal's contacts with metals, Si or Ge aren't listed.", "stablest_charge_at_mid-gap": {"r²SCAN": "+3", "r²SCAN+rVV10": "+3", "PBEsol": "+3", "HSE06": "+3", "DD-PBE0": "+3"}, "its_mean_energy_of_solution_eV": {"from_its_crystal": {"r²SCAN": -3.27, "r²SCAN+rVV10": -3.46, "PBEsol": -3.23}, "from_the_free_atom": {"r²SCAN": -6.86, "r²SCAN+rVV10": -7.2, "PBEsol": -7.04, "HSE06": -7.38, "DD-PBE0": -7.5}}, "references'_moments_μB": {"the_free_atom": 1.0}, "mean_charge_levels_over_the_valence_edge_eV": {"r²SCAN": {"+3/+1": 3.24}, "r²SCAN+rVV10": {"+3/+1": 3.21}, "PBEsol": {"+3/+1": 2.88}, "HSE06": {"+3/+1": 3.97}, "DD-PBE0": {"+3/+1": 4.42}}, "methods_agree_on": {"the_stablest_charge": true, "the_sign_from_its_crystal": true, "the_sign_from_the_free_atom": true}, "by_charge": {"+1": {"mean_from_its_crystal_eV": {"r²SCAN": -1.01, "r²SCAN+rVV10": -1.19, "PBEsol": -1.12}, "mean_from_the_free_atom_eV": {"r²SCAN": -4.6, "r²SCAN+rVV10": -4.93, "PBEsol": -4.92, "HSE06": -4.64, "DD-PBE0": -4.7}, "r²SCAN_lowest_sites": {"cell 2": {"from_its_crystal_eV": -1.01, "charge_correction_in_that_eV": 0.06, "film's_bonds_changed": {"broken": {"Y–O": 10}, "made": {"Y–O": 9}}, "neighbours_Å": "O 1.79, O 1.80, O 1.81, Y 2.92", "guest's_Bader_charge_e": 1.43, "cell's_moment_μB": 0, "highest_filled_level": {"over_the_film's_valence_edge_eV": 2.23, "share_on_the_guest": 0.32}, "atoms_within_3.6_Å_of_the_guest_xyz": "O 0.80 0.97 -1.28; O -1.28 -0.94 -0.85; O 1.22 -1.06 0.82; O 1.41 1.79 1.44; Y -2.73 0.98 0.31; Y 0.18 3.00 -0.14; Y -0.22 -1.98 2.38; O 1.96 -1.88 -1.63; Y 2.91 0.13 -1.27; Y -0.35 1.55 2.77; Y -0.04 -1.99 -2.68; O -2.11 2.55 -1.09; O 0.61 -0.26 3.46; O -2.38 0.64 2.56"}}}, "+3": {"mean_from_its_crystal_eV": {"r²SCAN": -3.27, "r²SCAN+rVV10": -3.46, "PBEsol": -3.23}, "mean_from_the_free_atom_eV": {"r²SCAN": -6.86, "r²SCAN+rVV10": -7.2, "PBEsol": -7.04, "HSE06": -7.38, "DD-PBE0": -7.5}, "r²SCAN_lowest_sites": {"cell 2": {"from_its_crystal_eV": -3.27, "charge_correction_in_that_eV": 0.73, "film's_bonds_changed": {"broken": {"Y–O": 9}, "made": {"Y–O": 6}}, "neighbours_Å": "O 1.83, O 1.85, O 1.88, O 1.93, O 1.98", "guest's_Bader_charge_e": 2.57, "cell's_moment_μB": 0, "atoms_within_3.6_Å_of_the_guest_xyz": "O 1.15 1.13 0.86; O -1.41 1.18 0.16; O 0.34 -1.35 1.26; O -1.26 -1.08 -0.98; O 1.01 0.35 -1.66; Y 0.21 -1.72 -2.43; Y -0.36 2.72 1.54; Y 2.33 2.12 -0.63; Y 1.70 0.06 2.76; O 2.04 -2.19 -1.25; Y -2.63 0.74 -1.83; Y -2.58 -2.03 0.48"}}}}, "charges_with_no_value": {"0": "In r²SCAN an electron lies in the film, away from the guest, in most or all of the cells.", "+2": "In r²SCAN an electron lies in the film, away from the guest, in most or all of the cells."}, "run_times": ["the guest's starting places, by geometry alone: 6 s on 4 vCPUs (AMD EPYC).", "relaxations with a learned potential, and not DFT, 8 runs (106 atoms): 6 to 28 s each on one shared H100.", "relaxations at each charge, in r²SCAN at the searches' cutoff, in our DFT code (106 atoms): 1,068 s on 8 vCPUs (AMD EPYC).", "relaxations at each charge, in r²SCAN at the searches' cutoff, in our DFT code, 4 runs (106 atoms): 182 to 490 s each on 4 vCPUs (AMD EPYC, Intel Xeon).", "single points in r²SCAN, then r²SCAN+rVV10, then PBEsol, with the search for lower states, in our DFT code, 4 runs (105 to 106 atoms): 120 to 633 s each on 8 vCPUs (AMD EPYC, Intel Xeon).", "single points in HSE06, then DD-PBE0, with the search for lower states, in our DFT code, 2 runs (105 to 106 atoms): 14 to 19 s each on one H200.", "relaxations of the film with the guest taken out, in r²SCAN at the searches' cutoff, in our DFT code (105 atoms): 290 s on 4 vCPUs (AMD EPYC).", "single points in r²SCAN, with the search for lower states, in our DFT code (105 atoms): 1,275 s on 8 vCPUs (Intel Xeon).", "single points in HSE06, then DD-PBE0, with the search for lower states, in our DFT code, 2 runs (106 atoms): 477 to 1,401 s each on 16 vCPUs (AMD EPYC, Intel Xeon).", "the free atom in r²SCAN, in our DFT code (1 atoms): 227 s on 8 vCPUs (AMD EPYC).", "the free atom in r²SCAN+rVV10, in our DFT code (1 atoms): 298 s on 8 vCPUs (AMD EPYC).", "the free atom in PBEsol, in our DFT code (1 atoms): 52 s on 8 vCPUs (AMD EPYC).", "the free atom in HSE06, in our DFT code (1 atoms): 107 s on 8 vCPUs (AMD EPYC).", "the free atom in DD-PBE0, in our DFT code (1 atoms): 117 s on 8 vCPUs (AMD EPYC).", "the guest's own crystal, relaxed in r²SCAN, in our DFT code (1 atoms): 9 s on 8 vCPUs (AMD EPYC).", "the guest's own crystal, relaxed in r²SCAN+rVV10, in our DFT code (1 atoms): 8 s on 8 vCPUs (AMD EPYC).", "the guest's own crystal, relaxed in PBEsol, in our DFT code (1 atoms): 6 s on 8 vCPUs (AMD EPYC)."]}